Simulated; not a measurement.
{"formula": "Nb3Si2", "space_group": "P4/mbm", "property": "electron–phonon coupling and superconductivity", "method": {"name": "Harmonic phonons and their coupling to the electrons by linear response in r²SCAN, without spin–orbit coupling, and then the isotropic Eliashberg equations, with an assumed μ* of 0.13, the conventional value (arXiv:cond-mat/9604124), which we take at the phonons' root mean square energy", "program": "dft", "known_error": "In our tests on 39 superconductors it gave 0.3 to 5.5 times the measured transition temperature, and typically 1.3 times, on 20 its λ was typically 1.5 times the value inferred from experiment, and a few metals that hardly superconduct, or don't, got transitions of up to 12 K."}, "notes": ["The mesh of phonons stands for a supercell 12 Å wide. The electrons' smearing of 0.4 eV, with which the phonons were calculated, can hide a weak charge-density wave. For the sums over the Fermi surface, the phonons and their coupling were interpolated onto a much denser mesh.", "Our own script gets the gap at 0 K, which is Δ and not 2Δ, from the isotropic transition by Mitrović's fit, the coherence length from that gap, and the penetration depth from λ and the plasma energy, as means over directions for a crystal without defects."], "caution": "Some of these results are doubtful; see the notes after them.", "values": {"electron_phonon_coupling_lambda": 0.67, "lambda_by_the_element_that_moves": {"Nb": 0.55, "Si": 0.11}, "three_lowest_branches_share_of_lambda_percent": 26, "most_strongly_coupled_share_of_the_zone_that_gives_half_of_lambda_percent": 43, "superconducting_temperature_K": 5.1, "superconducting_temperature_at_other_mu_star_K": {"0.10": 7.0, "0.16": 3.5}, "superconducting_temperature_anisotropic_K": 5.3, "superconducting_temperature_by_mcmillans_formula_K": 5.5, "superconducting_temperature_by_allen_and_dynes_formula_K": 5.6, "superconducting_gap_meV": 0.78, "gap_spread_percent": 39, "london_penetration_depth_nm": 62, "coherence_length_nm": 63, "sommerfeld_coefficient_with_phonon_enhancement_mJ_per_K2_per_mol_of_formula_units": 13, "states_of_both_spins_at_fermi_level_per_eV_per_atom": 0.66, "plasma_energy_eV": 4.1, "root_mean_square_fermi_speed_1e6_m_per_s": 0.39, "coupling_weighted_logarithmic_mean_phonon_energy_meV": 20, "coupling_weighted_root_mean_square_phonon_energy_meV": 24, "lambda_times_mean_square_phonon_energy_meV2": 390, "phonon_energy_below_which_half_of_lambda_lies_meV": 20, "highest_phonon_energy_meV": 58}, "structure": {"cell": {"a": 6.732, "c": 3.502}, "sites": [["Nb", "2a", 0, 0, 0], ["Nb", "4h", 0.1718, 0.6718, 0.5], ["Si", "4g", 0.3729, 0.8729, 0]], "relaxed_in": "r²SCAN", "starting_structure": "a calculated one from the Materials Project"}, "ground_state": {"method": "r²SCAN", "program": "dft", "energy_above_hull_meV_per_atom": 16, "magnetic_order": "none"}, "notes_on_the_results": {"notes": ["The anisotropic transition temperature is from equations that let the gap vary over the Fermi surface, and follow the density of states away from the Fermi level. At a quarter of that temperature, the middle 90% of the states at the Fermi level have gaps of 0.63 to 0.95 meV, a spread of 39% of their mean.", "With an eighth of the points on the mesh for the Fermi surface, λ comes out within 1%, and the transition within 0.1 K. The full mesh's density of states is within 3% of the converged one. The phonons' own mesh wasn't refined. At q = (0.5, 0, 0) and q = (0.5, 0, 0.5) in the reciprocal axes of the cell that is given, where a distortion would double the primitive cell, the phonons are merely interpolated, so an instability there could be missed."]}, "run_times": {"this_property": ["r²SCAN single point, 2 runs (10 atoms): 5 s (72 k-points) and 8 s (576 k-points) on 4 vCPUs (Intel Xeon).", "r²SCAN relaxation (10 atoms, 224 k-points, 3 steps): 13 s on 4 vCPUs (Intel Xeon).", "r²SCAN DFPT electron–phonon coupling with its ground state, Boltzmann resistivity and Eliashberg equations (10 atoms, 216 k-points, 8-point q-mesh, 4,096-point fine k- and q-mesh): 29 min on 60 vCPUs (Intel Xeon).", "Together these used 29 vCPU-hours."]}}